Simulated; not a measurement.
{"formula": "BaCa2GeBr8", "space_group": "P2/m", "property": "Bader charges", "method": {"name": "r²SCAN+rVV10, with Bader's analysis of the density", "program": "our DFT code", "known_error": "In our tests on over 100 crystals, our DFT code's and VASP's mean charges of an element differed by 0.01 e in the median, and by about 0.3 e at most, in perchlorates, where our DFT code's match a calculation with all the electrons."}, "notes": ["Sites are numbered by element in the order of the structure's list, and are given only where an element's atoms differ by 0.05 e or more.", "A Bader charge is not an oxidation state: in a salt it's usually smaller, and in an alloy it also counts how the atoms share the space.", "Our own script averages the atoms' charges, and gives any maximum of the density on a bond between two like atoms of a non-metal or metalloid to those atoms.", "The remaining notes are on the crystal's structure and ground state.", "The gap of a halide in r²SCAN+rVV10 is typically 25 to 35% too narrow, by our tests."], "values": {"mean_charges_e": {"Ba": 1.57, "Ca": 1.58, "Ge": 1.06, "Br": -0.72}, "charges_of_unlike_sites_e": {"Br1": -0.79, "Br2": -0.71, "Br3": -0.69}, "mean_basin_volumes_Å3": {"Ba": 27.9, "Ca": 14.1, "Ge": 17.9, "Br": 40.8}}, "structure": {"cell": {"a": 6.633, "b": 8.833, "c": 6.915, "beta": 90.48}, "sites": [["Ba", "1a", 0, 0, 0], ["Ca", "2l", 0.5, 0.261, 0.5], ["Ge", "1b", 0, 0.5, 0], ["Br", "2m", 0.2649, 0, 0.6229], ["Br", "2n", 0.248, 0.5, 0.6604], ["Br", "4o", 0.2549, 0.2787, 0.1541]], "relaxed_in": "r²SCAN+rVV10", "starting_structure": "a calculated one from the Alexandria database"}, "ground_state": {"method": "r²SCAN+rVV10", "program": "our DFT code", "energy_above_hull_meV_per_atom": 66, "magnetic_order": "none"}, "run_times": {"this_property": ["Our DFT code, r²SCAN+rVV10 single point with Bader charges (12 atoms, 96 k-points): 16 s on 16 vCPUs (Intel Xeon)."]}}